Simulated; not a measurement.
{"film": "amorphous Si₂N₂O", "guest": "Sn", "method": "Plane-wave PAW DFT in our DFT code, at Γ, in fixed periodic cells with one added atom of the guest. Many starts were proposed by a learned potential, and r²SCAN found every structure here, with a cutoff of 330 eV, coarse grids and a held total spin. Energies are single points at those structures, with a free spin and the program's search for lower electronic states, in r²SCAN, r²SCAN+rVV10 and PBEsol at 570 eV, and in HSE06 and DD-PBE0 at 510 eV. (The cutoffs are smooth, and the program's warnings quote their upper ends, 10% higher.) Another method may prefer another site, spin or path than r²SCAN's. DD-PBE0 is PBE0 with 1/ε∞ of exact exchange, here 0.3. A full shell with a wide gap was tested for a magnetic state only in r²SCAN. There is no spin–orbit coupling, and no thermal or zero-point term. A cell's highest filled and lowest empty Kohn–Sham levels are given where they lie at the guest, shifted for its images, which can put them outside the gap.", "cells": "The film is modelled by 6 periodic cells, with no surface, which were chosen from 32 for a low energy, a wide gap and few dangling bonds. First the learned potential PET-MAD-S 1.6 quenched 1 from the melt at a median rate of about 60 K/ps, with springs to keep hot anions from pairing; learned NEP potentials quenched 5 from the melt at a median rate of about 4 K/ps and a chosen density, with springs against gas molecules, and the learned PET-MAD-S 1.6 annealed those. r²SCAN, in an earlier build of our DFT code, then aged each by keeping whichever of over 100 local disturbances lowered it, and r²SCAN+rVV10 relaxed it to zero stress. This record uses 3 of them.", "check_against_measurements": "We found no measured energy of solution or charge level to check these against. Ten ions' bonds in silica, two silicate glasses and As₂Se₃ were a mean of 3.7% from those in X-ray absorption, and mostly too long, which missed our mark of 3%. The measured ions have compensating charges nearby, which these lack, and six are in a glass of another composition.", "known_errors": "Cells scatter by a median 0.14 eV, and in 10 trials another seed's first search moved the stablest energy by a mean of 0.15 eV (each about 6% of a typical one), and at worst by 0.65 eV. In cells four times as large, 9 energies at charge +1 moved by a mean of 0.02 eV (about 1%), 16 at +2 by 0.10 eV (2%), and 10 at higher charges by 0.25 eV (5%), and at worst by 0.53 eV. About a tenth of charged sites have a potential that is centred away from the guest, and can be further off. VASP's r²SCAN, at the same structures, differed from 21 energies of solution by a mean of 0.04 eV (1.5%). A search twice as hard found a site over 0.1 eV lower for 16 of 81 charges, and ended that much higher for 3. Real films have rarer and deeper sites, and other defects, than a few small cells do, and their density may differ.", "film_alone": {"atoms_in_a_cell": {"N": 44, "O": 22, "Si": 44}, "density_g_per_cm3": 2.84, "r²SCAN_permittivity_at_Γ_as_a_median_of_three_cells": {"static": 6.3, "optical": 3.3}, "gap_at_Γ_eV": {"r²SCAN": 3.74, "r²SCAN+rVV10": 3.68, "PBEsol": 3.19, "HSE06": 4.68, "DD-PBE0": 5.89}, "flaws_summed_over_these_cells": {"O with 3 bonds": 1, "Si with 5 bonds": 1, "N with 4 bonds": 1, "N with 2 bonds": 1}}, "definitions": "An energy of solution is that of moving one atom from its own crystal (white (β) Sn, relaxed in each semilocal method on a dense mesh), or from the vacuum, to the lowest site found in a cell. Any electrons go to or from the middle of that method's gap. A real contact sets another Fermi level, and each eV higher adds the charge × 1 eV, so a negative energy needn't mean that the metal dissolves. A charge is the whole cell's, and needn't be the guest's oxidation state. Its images are corrected by Kumagai and Oba's scheme. Charges from 0 to +3 were tried. A learned potential relaxed over 100 starts in a cell, in its voids and its bonds, and at each charge r²SCAN relaxed the lowest few and some others. The guest replaces no atom, so a slow reaction with the film could end lower. A charge has values only if r²SCAN leaves no loose electron, hole or spin in the film in at least half of the cells, though the film's own bonds may take up or give a pair of electrons. A level under 0 or over the gap lies in a band. Two of the film's atoms count as bonded up to 0.33 Å over their covalent radii's sum, unless both are Si, Ge, B or P and they share two or more N, O or C neighbours. A bond is listed as broken or made only if their distance also changes by over 0.5 Å, and a metal's contacts with metals, Si or Ge aren't listed.", "stablest_charge_at_mid-gap": {"r²SCAN": "0", "r²SCAN+rVV10": "0", "PBEsol": "0", "HSE06": "0", "DD-PBE0": "0"}, "references'_moments_μB": {"the_free_atom": 2.0}, "mean_charge_levels_over_the_valence_edge_eV": {"r²SCAN": {"+2/0": 1.15}, "r²SCAN+rVV10": {"+2/0": 1.14}, "PBEsol": {"+2/0": 0.97}, "HSE06": {"+2/0": 1.8}, "DD-PBE0": {"+2/0": 2.45}}, "methods_agree_on": {"the_stablest_charge": true, "the_sign_from_its_crystal": true, "the_sign_from_the_free_atom": true}, "by_charge": {"+1": {"mean_from_its_crystal_eV": {"r²SCAN": 2.57, "r²SCAN+rVV10": 2.32, "PBEsol": 2.49}, "mean_from_the_free_atom_eV": {"r²SCAN": -0.56, "r²SCAN+rVV10": -1.07, "PBEsol": -1.08, "HSE06": -0.42, "DD-PBE0": -0.47}, "r²SCAN_lowest_sites": {"cell 1": {"charge_correction_in_that_eV": 0.28, "film's_bonds_changed": "none", "neighbours_Å": "O 2.37, O 2.41, O 2.55", "guest's_Bader_charge_e": 0.9, "cell's_moment_μB": 1.0, "guest's_Hirshfeld_moment_μB": 0.62, "highest_filled_level": {"over_the_film's_valence_edge_eV": 1.68, "share_on_the_guest": 0.58}, "lowest_empty_level": {"over_the_film's_valence_edge_eV": 3.13, "share_on_the_guest": 0.5}, "atoms_within_3.6_Å_of_the_guest_xyz": "O -1.43 1.23 1.44; O -0.22 2.31 -0.64; O 0.44 -2.24 -1.14; O 1.90 0.53 -2.40; N 2.04 2.39 0.78; Si 0.55 3.20 0.54; N -2.92 -0.43 -1.54; Si -1.06 -2.83 -1.51; N 3.44 0.07 0.00; Si -0.70 2.00 2.73; N -2.30 -2.60 -0.17; O -1.01 -2.51 2.30; N -3.30 -0.50 1.27; Si -3.13 1.17 1.30"}, "cell 2": {"from_its_crystal_eV": 2.07, "charge_correction_in_that_eV": 0.25, "film's_bonds_changed": {"broken": {"Si–N": 1, "Si–O": 2}, "made": {"Si–Si": 1}}, "neighbours_Å": "O 2.00, N 2.06, O 2.07", "cell's_moment_μB": 1.0, "guest's_Hirshfeld_moment_μB": 0.47, "highest_filled_level": {"over_the_film's_valence_edge_eV": -0.37, "share_on_the_guest": 0.31}, "lowest_empty_level": {"over_the_film's_valence_edge_eV": 0.69, "share_on_the_guest": 0.43}, "atoms_within_3.6_Å_of_the_guest_xyz": "O -0.17 -1.33 1.49; N 1.89 -0.71 -0.39; O -0.20 -0.07 -2.06; N -1.28 2.73 -0.15; N -2.89 0.32 -0.96; Si 2.59 -0.03 -1.78; Si 0.42 -1.14 -3.08; O 1.92 2.57 0.87; Si 2.93 -1.40 0.79; N 2.32 1.74 -1.67; O 2.58 -0.61 2.16; Si -2.80 1.99 -0.62; O 0.51 -2.60 -2.32; Si -0.56 -2.66 2.32"}, "cell 3": {"from_its_crystal_eV": 3.14, "charge_correction_in_that_eV": 0.27, "film's_bonds_changed": "none", "neighbours_Å": "N 2.18, N 2.40, Si 2.75, Si 2.98", "guest's_Bader_charge_e": 0.82, "cell's_moment_μB": 1.0, "guest's_Hirshfeld_moment_μB": 0.39, "highest_filled_level": {"over_the_film's_valence_edge_eV": 0.9, "share_on_the_guest": 0.36}, "lowest_empty_level": {"over_the_film's_valence_edge_eV": 2.06, "share_on_the_guest": 0.35}}}}, "+2": {"mean_from_its_crystal_eV": {"r²SCAN": 2.91, "r²SCAN+rVV10": 2.64, "PBEsol": 2.59}, "mean_from_the_free_atom_eV": {"r²SCAN": -0.22, "r²SCAN+rVV10": -0.75, "PBEsol": -0.98, "HSE06": -0.32, "DD-PBE0": -0.4}, "r²SCAN_lowest_sites": {"cell 1": {"charge_correction_in_that_eV": 1.11, "film's_bonds_changed": "none", "guest's_Bader_charge_e": 1.47, "cell's_moment_μB": 0, "lowest_empty_level": {"over_the_film's_valence_edge_eV": 2.09, "share_on_the_guest": 0.54}}, "cell 2": {"from_its_crystal_eV": 2.11, "charge_correction_in_that_eV": 1.05, "film's_bonds_changed": {"broken": {"Si–O": 1}}, "neighbours_Å": "O 2.03, O 2.49, N 2.63", "guest's_Bader_charge_e": 1.46, "cell's_moment_μB": 0, "lowest_empty_level": {"over_the_film's_valence_edge_eV": 2.15, "share_on_the_guest": 0.54}}, "cell 3": {"from_its_crystal_eV": 3.6, "charge_correction_in_that_eV": 1.05, "film's_bonds_changed": "none", "neighbours_Å": "N 2.12, N 2.25, N 2.63, Si 2.98", "guest's_Bader_charge_e": 1.27, "cell's_moment_μB": 0, "lowest_empty_level": {"over_the_film's_valence_edge_eV": 1.38, "share_on_the_guest": 0.39}}}}}, "charges_with_no_value": {"+3": "In r²SCAN a hole lies in the film, or in a new bond between its anions, in most or all of the cells."}, "doubts": ["Some of these results are doubtful; see the notes after them."], "notes_on_the_results": {"doubts": ["No lower charge than the stablest was tried.", "At charge 0 in cell 2, the guest binds to or undoes a flaw of the cell's own (O with 3 bonds, Si with 5 bonds), which may hold some of the charge, and may be rarer in a real film.", "At charge 0 in cell 3, the guest binds to or undoes a flaw of the cell's own (N with 2 bonds), which may hold some of the charge, and may be rarer in a real film.", "At charge +1 in cell 2, the guest binds to or undoes a flaw of the cell's own (Si with 5 bonds), which may hold some of the charge, and may be rarer in a real film.", "At charge +1 in cell 3, the guest binds to or undoes a flaw of the cell's own (N with 2 bonds), which may hold some of the charge, and may be rarer in a real film.", "At charge +1, the cells' sites rank quite differently in PBEsol than in r²SCAN, so the mean there is probably too high, and its levels unsure.", "At charge +2 in cell 2, the guest binds to or undoes a flaw of the cell's own (Si with 5 bonds), which may hold some of the charge, and may be rarer in a real film.", "At charge +2 in cell 3, the guest binds to or undoes a flaw of the cell's own (N with 2 bonds), which may hold some of the charge, and may be rarer in a real film."]}, "run_times": ["the guest's starting places, by geometry alone, 3 runs: 10 s each on 4 vCPUs (AMD EPYC).", "relaxations with a learned potential, and not DFT, 24 runs (111 atoms): 5 to 31 s each on one shared H100.", "relaxations at each charge, in r²SCAN at the searches' cutoff, in our DFT code, 3 runs (111 atoms): 1,538 to 2,286 s each on 8 vCPUs (AMD EPYC 9755).", "single points in r²SCAN, then r²SCAN+rVV10, then PBEsol, with the search for lower states, in our DFT code, 12 runs (110 to 111 atoms): 53 to 273 s each on 8 vCPUs (AMD EPYC, AMD EPYC 9755, Intel Xeon, Intel Xeon 6975P-C).", "single points in HSE06, then DD-PBE0, with the search for lower states, in our DFT code, 3 runs (110 atoms): 12 to 15 s each on one H200.", "single points in HSE06, then DD-PBE0, with the search for lower states, in our DFT code, 9 runs (111 atoms): 14 to 49 s each on one H100.", "relaxations of the film with the guest taken out, in r²SCAN at the searches' cutoff, in our DFT code, 3 runs (110 atoms): 129 to 457 s each on 4 vCPUs (AMD EPYC 9755, Intel Xeon).", "relaxations at each charge, in r²SCAN at the searches' cutoff, in our DFT code, 2 runs (111 atoms): 152 to 188 s each on 4 vCPUs (AMD EPYC 9755).", "single points in r²SCAN, with the search for lower states, in our DFT code, 2 runs (110 atoms): 40 to 572 s each on 8 vCPUs (AMD EPYC 9755).", "the free atom in r²SCAN, in our DFT code (1 atoms): 185 s on 8 vCPUs (AMD EPYC).", "the free atom in r²SCAN+rVV10, in our DFT code (1 atoms): 380 s on 8 vCPUs (AMD EPYC).", "the free atom in PBEsol, in our DFT code (1 atoms): 100 s on 8 vCPUs (AMD EPYC).", "the free atom in HSE06, in our DFT code (1 atoms): 107 s on 8 vCPUs (AMD EPYC).", "the free atom in DD-PBE0, in our DFT code (1 atoms): 72 s on 8 vCPUs (AMD EPYC).", "the guest's own crystal, relaxed in r²SCAN, in our DFT code (4 atoms): 27 s on 8 vCPUs (AMD EPYC).", "the guest's own crystal, relaxed in r²SCAN+rVV10, in our DFT code (4 atoms): 42 s on 8 vCPUs (AMD EPYC).", "the guest's own crystal, relaxed in PBEsol, in our DFT code (4 atoms): 17 s on 8 vCPUs (AMD EPYC)."]}